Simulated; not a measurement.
{"what": "The passage of one Ru atom through graphene with a six-atom hole (one ring) whose 6 rim atoms each carry one H.", "series": ["Metals through graphene with a six-atom hole (one ring) whose 6 rim atoms each carry one H (the metal changes)", "Ru through openings in graphene (the opening changes)", "Ru through sheets with a six-atom hole (one ring) whose 6 rim atoms each carry one H (the sheet changes)"], "method": "Plane-wave PAW DFT in our DFT code, with a smooth cutoff about 510 eV, Gaussian smearing of 0.05 eV, a dipole correction and a search for lower electronic states at each minimum and top. Structures, and every value that names no other method, are from r²SCAN+rVV10 on a shifted 2×2 k-mesh, at its own lattice constant. The values of HSE06+rVV10, rev-vdW-DF2, RPBE are single points at those structures, and not their own minima or saddles. HSE06's rVV10 has our DFT code's own fitted damping. RPBE has no dispersion. Each value under energies includes the change that r²SCAN+rVV10 gave on a shifted 4×4 k-mesh. The periodic cell is neutral, with one guest, and the sheet free-standing, with no substrate, metal film or field. Energies are static, with no zero-point or thermal terms, and with collinear spin and no spin–orbit coupling.", "search": "The learned potential PET-MAD-S 1.6 proposed the structures: it dropped the atom on up to ten spots of each face (or of one, where they're alike) and put it at 16 random places in the sheet, all within 3.4 Å of the defect's middle, and relaxed 5 ways through, of which 2 had their minima relaxed in DFT. The minima and tops given here were then relaxed in r²SCAN+rVV10, with every atom free and the cell fixed, the tops by a climbing elastic band. The atom was also dropped into the widest channel in r²SCAN+rVV10 itself. The path is the lowest over all those hops, which may be joined through copies by symmetry. Hops that looked far lower than the highest weren't climbed. No path was tried on which the atom stays behind in place of one of the sheet's, so a lower route may exist.", "lab_check": "The barriers are unchecked, as we found no measured one for a metal's passage through a known opening. Against related measurements, mostly on supported sheets or bulk crystals, r²SCAN+rVV10 missed two of our marks. Taking a top under the free atom's energy plus 0.3 eV as passable, it gave 4 of 5 reported outcomes (3 of them inferred with DFT's help), but not the only one that was blocked, Au at bilayer silica. For K on graphene it gave a binding 46% (0.46 eV) stronger, and a height just over 7% lower, than those on graphite, against marks of 25% and 7%. It met our marks on 6 bond lengths in graphene's holes (1.2% off on average; 4 are EXAFS fits of N-doped carbon powders) and on adatoms' sites and magnetism (5 of 6 right, but not Co's site).", "known_errors": "The search can miss a lower path or minimum. A second one, with other random starts and twice the effort, moved 5 of 58 random cases' barriers by over 0.1 eV: one down by 0.4 eV (53%), and four up by 8 to 14%. Another learned potential led DFT to a barrier over 0.1 eV lower in 2 of 27 (by 4 to 5%), and to such a deeper minimum in 1 of 28 (by 7% of its binding). Cells about twice as large moved 10 barriers by 0.05 eV on average (1.5% of their mean, but 45% of the smallest), and their binding energies by up to 7%, though the cases that depend most on the k-mesh weren't among them. In 4 cases VASP, on the same structures, differed by up to 0.02 eV in the barrier (at most 8%) and up to 0.13 eV in the binding energy (29% of that one).", "definitions": "A minimum counts if the guest has pulled none of the sheet's atoms from its place and lies within 4.2 Å of the defect's axis, or else only where no other was found. A landing is the lowest such one that an atom dropped from that side relaxed into, which can lie within the sheet, or at which the proposed paths stopped at over 0.5 Å from the middle on that side, if the way from there has the same top. A barrier is the path's top over that landing, so it leaves out the energy to get away again afterwards. The binding energy is the free atom's and the empty sheet's, less that of the deepest minimum that counts, which needn't lie on the path. A height is over the sheet's middle plane, as that lies about the atom. The solid metal is hcp Ru.", "doubts": ["Some of these results are doubtful; see the notes after them."], "empty_sheet": {"cell": "C66H6", "unstrained_lattice_constant_A": 2.455, "faces_are_alike": true, "widest_straight_channel_radius_to_the_nuclei_A": 1.82, "buckling_A": 0.02, "cell_moment_muB": {"r²SCAN+rVV10": 0.0, "HSE06+rVV10": 0.0, "rev-vdW-DF2": 0.0, "RPBE": 0.0}, "work_function_of_the_upper_face_eV": 4.26, "about": "This is the lowest form that was found from starts near the plain cut. One whose atoms have hopped to other sites could be lower.", "largest_move_as_the_opening_relaxed_A": 0.13}, "free_atom_moment_muB": {"r²SCAN+rVV10": 4.0, "HSE06+rVV10": 4.0, "rev-vdW-DF2": 4.0, "RPBE": 4.0}, "outcome": "A trap lies on the path, out of which the atom has to climb about 1.3 eV in r²SCAN+rVV10, more than the barrier from above.", "energies": {"barrier_from_above_eV": {"r²SCAN+rVV10": 0.91, "HSE06+rVV10": 1.07, "rev-vdW-DF2": 0.9, "RPBE": 0.94}, "binding_energy_eV": {"r²SCAN+rVV10": 1.72, "HSE06+rVV10": 1.53, "rev-vdW-DF2": 2.13, "RPBE": 1.28}, "top_over_the_free_atom_eV": {"r²SCAN+rVV10": -0.8, "HSE06+rVV10": -0.46, "rev-vdW-DF2": -1.22, "RPBE": -0.34}, "deepest_minimum_over_the_solid_metal_eV": {"r²SCAN+rVV10": 4.95}, "top_over_the_solid_metal_eV": {"r²SCAN+rVV10": 5.87}, "deepest_minimum_over_an_adatom_on_the_perfect_sheet_eV": {"r²SCAN+rVV10": -0.28, "HSE06+rVV10": -0.17, "rev-vdW-DF2": -0.3, "RPBE": -0.37}, "top_over_an_adatom_on_the_perfect_sheet_eV": {"r²SCAN+rVV10": 0.63, "HSE06+rVV10": 0.9, "rev-vdW-DF2": 0.6, "RPBE": 0.58}}, "agreement": {"barrier_from_above": "The 4 functionals span 0.17 eV (19% of r²SCAN+rVV10's value), and agree on the sign.", "binding_energy": "The 4 functionals span 0.85 eV (49% of r²SCAN+rVV10's value), and agree on the sign.", "top_over_the_free_atom": "The 4 functionals span 0.88 eV (110% of r²SCAN+rVV10's value), and agree on the sign."}, "landing_from_above": {"height_A": 1.61, "nearest_neighbours_A": {"C": [2.14, 2.14, 2.21, 2.21]}, "guest_hirshfeld_moment_muB": 1.71, "guest_bader_charge_e": 0.48, "largest_move_of_a_sheet_atom_A": 0.8, "cell_moment_muB": {"r²SCAN+rVV10": 2.0, "HSE06+rVV10": 2.0, "rev-vdW-DF2": 0.0, "RPBE": 2.0}, "work_function_of_the_upper_face_eV": 3.87}, "top_of_the_path": {"height_A": 0.77, "nearest_neighbours_A": {"H": [1.77], "C": [2.05, 2.07]}, "guest_hirshfeld_moment_muB": 1.32, "guest_bader_charge_e": 0.41, "largest_move_of_a_sheet_atom_A": 1.6, "cell_moment_muB": {"r²SCAN+rVV10": 2.0, "HSE06+rVV10": 2.0, "rev-vdW-DF2": 0.01, "RPBE": 1.99}, "work_function_of_the_upper_face_eV": 4.12, "energy_of_bending_the_sheet_alone_eV": 2.02}, "lower_minimum_with_an_atom_of_the_sheet_out_of_its_place": {"under_the_deepest_that_counts_eV": 0.45, "height_A": 0.0, "from_the_axis_A": 1.17, "nearest_neighbours_A": {"H": [1.58, 1.58], "C": [1.96, 1.96]}, "sheet_bonds_opened": ["C–H from 1.08 to 2.95 Å", "C–H from 1.08 to 2.95 Å"]}, "lower_minimum_away_from_the_opening": {"under_the_deepest_that_counts_eV": 0.06, "height_A": 1.75, "from_the_axis_A": 4.24, "nearest_neighbours_A": {"C": [2.13, 2.23, 2.23, 2.28, 2.29, 2.3]}}, "path": {"about": "From above to below, in r²SCAN+rVV10, without the finer mesh. Energies count from the landing from above, and the images' include the smearing's entropy.", "steps": [{"minimum_eV": 0.0, "height_A": 1.61, "nearest_neighbours_A": {"C": [2.14, 2.14, 2.21, 2.21]}}, {"hop": "climbed", "top_eV": 0.9, "images_height_A": [1.61, 1.45, 0.77, 0.03, 0.16, 0.09], "images_eV": [0.12, 0.15, 0.9, -0.16, -0.4, -0.41], "images_cell_moment_muB": [0.0, 0.0, 2.0, 0.0, 0.0, 0.0]}, {"minimum_eV": -0.42, "height_A": 0.09, "nearest_neighbours_A": {"H": [1.53, 1.56], "C": [1.99, 1.99]}}, {"hop": "climbed", "top_eV": 0.18, "images_height_A": [0.09, 0.08, 0.1, 0.06, -0.06, -0.09, -0.13, -0.04, -0.09], "images_eV": [-0.42, -0.39, -0.38, -0.14, 0.18, -0.39, -0.41, -0.33, -0.42], "images_cell_moment_muB": [0, 0, 0, 0, 0, 0, 0, 0, 0], "its_dips_relaxed": [{"minimum_eV": -0.41, "height_A": -0.12, "nearest_neighbours_A": {"H": [1.56, 1.69], "C": [1.93, 2.17]}}]}, {"minimum_eV": -0.42, "height_A": -0.09, "nearest_neighbours_A": {"H": [1.53, 1.56], "C": [1.99, 1.99]}}, {"hop": "a copy of another by symmetry", "top_eV": 0.9, "images_height_A": [-0.09, -0.16, -0.03, -0.77, -1.45, -1.61], "images_eV": [-0.41, -0.4, -0.16, 0.9, 0.15, 0.12], "images_cell_moment_muB": [0.0, 0.0, 0.0, 2.0, 0.0, 0.0]}, {"minimum_eV": 0.0, "height_A": -1.61, "nearest_neighbours_A": {"C": [2.14, 2.14, 2.21, 2.21]}}], "crosses_this_far_from_the_axis_A": 1.0, "higher_paths_tops_eV": [0.97]}, "structures": {"about": "Cartesian positions in Å, from r²SCAN+rVV10, of the guest and of 24 of the sheet's atoms about its way.", "cell": [[14.728, 0.0, 0.0], [-7.364, 12.755, 0.0], [0.0, 0.0, 14.0]], "empty": ["C -1.22 3.55 0.00", "C 0.00 2.89 -0.01", "C 2.47 -2.83 0.00", "C 2.51 -1.45 0.00", "C 2.51 1.45 -0.01", "C 3.69 0.72 0.00", "C 1.22 3.55 -0.01", "C 2.47 2.83 -0.01", "C 3.69 -0.72 0.00", "C -3.69 0.72 0.00", "C -2.47 -2.83 0.01", "C -1.22 -3.55 0.01", "C -3.69 -0.72 0.00", "C -2.51 -1.45 0.01", "C -2.50 1.45 0.00", "C -2.47 2.83 0.00", "C 0.00 -2.89 0.01", "C 1.22 -3.55 0.00", "H -1.57 -0.91 0.01", "H -1.57 0.91 0.00", "H 0.00 1.82 -0.01", "H 1.57 0.91 -0.01", "H 1.57 -0.91 0.00", "H 0.00 -1.82 0.01"], "landing_from_above": ["Ru 1.31 2.27 1.40", "C -1.23 3.55 -0.09", "C -0.01 2.84 -0.28", "C 2.47 -2.83 0.08", "C 2.50 -1.44 0.04", "C 2.47 1.42 -0.28", "C 3.69 0.71 -0.09", "C 1.22 3.57 -0.30", "C 2.48 2.84 -0.30", "C 3.69 -0.72 -0.01", "C -3.68 0.72 0.08", "C -2.47 -2.83 0.12", "C -1.22 -3.55 0.12", "C -3.68 -0.72 0.11", "C -2.50 -1.45 0.14", "C -2.50 1.45 0.04", "C -2.47 2.84 -0.01", "C 0.00 -2.89 0.13", "C 1.22 -3.55 0.11", "H -1.57 -0.91 0.16", "H -1.56 0.92 0.08", "H -0.07 1.89 -0.80", "H 1.67 0.89 -0.80", "H 1.58 -0.89 0.07", "H 0.00 -1.82 0.15"], "top_of_the_path": ["Ru 0.74 1.01 0.55", "C -1.22 3.52 0.05", "C 0.02 2.82 -0.08", "C 2.46 -2.82 -0.03", "C 2.49 -1.44 -0.15", "C 2.44 1.42 -0.55", "C 3.69 0.71 -0.27", "C 1.24 3.57 -0.20", "C 2.47 2.88 -0.34", "C 3.69 -0.71 -0.16", "C -3.69 0.72 0.23", "C -2.47 -2.83 0.18", "C -1.22 -3.55 0.13", "C -3.70 -0.73 0.24", "C -2.51 -1.45 0.24", "C -2.51 1.44 0.26", "C -2.47 2.82 0.15", "C -0.01 -2.89 0.10", "C 1.21 -3.55 0.03", "H -1.58 -0.91 0.27", "H -1.57 0.92 0.36", "H -0.06 1.85 -0.79", "H 2.02 1.13 -1.53", "H 1.56 -0.88 -0.31", "H 0.00 -1.81 0.12"]}, "notes_on_the_results": {"doubts": ["Another proposed path gave no reliable top, and could be lower.", "One end of the highest band was in another electronic state than its minimum, and 0.12 eV from it."]}, "run_times": ["relaxation with r²SCAN+rVV10 in our DFT code (2 atoms): 4 s on 8 vCPUs (AMD EPYC).", "starting structures, relaxed by the learned potential PET-MAD-S 1.6 (72 atoms): 65 s on 4 vCPUs (AMD EPYC).", "r²SCAN+rVV10 relaxations in our DFT code, with searches for lower electronic states, 16 runs (72 to 73 atoms): 57 to 813 s each on 16 vCPUs (AMD EPYC).", "a search for resting places and paths, by the learned potential PET-MAD-S 1.6 (73 atoms): 1,176 s on 8 vCPUs (Intel Xeon).", "r²SCAN+rVV10 climbing elastic band in our DFT code, with a search for lower electronic states at its top, 7 runs (73 atoms): 606 to 3,724 s each on 16 vCPUs (AMD EPYC).", "single points in our DFT code, with searches for lower electronic states, by r²SCAN+rVV10, rev-vdW-DF2, RPBE, 4 runs (1 to 73 atoms): 44 to 555 s each on 16 vCPUs (AMD EPYC).", "HSE06+rVV10 single point in our DFT code, started from r²SCAN+rVV10's, with searches for lower electronic states, 4 runs (1 to 73 atoms): 16 to 48 s each on one H200.", "single points in our DFT code, with searches for lower electronic states, by r²SCAN+rVV10 (72 atoms): 198 s on 16 vCPUs (AMD EPYC).", "r²SCAN+rVV10 relaxation of the solid metal in our DFT code (2 atoms): 12 s on 8 vCPUs (AMD EPYC)."]}